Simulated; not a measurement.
{"property": "binding energies and charge levels of a defect pair", "host": "bulk 2H-WS₂", "formula": "WS2", "space_group": "P6_3/mmc", "defect": "C on a site of S next to Re on a site of W", "symbol": "C_S–Re_W", "method": "The defects' values and the gaps are calculated by DFT, and not measured. The main ones are the hybrid HSE06's, with r²SCAN's beside them where those were obtained. The program is the DFT code, a plane-wave PAW code, at 420 eV, with one mean-value k-point in each supercell. In every functional the cell is held at the measured lattice, and the host's sites and the distances between them are r²SCAN's. At each charge r²SCAN relaxed many starts in the small cell (sites, bonds made or broken, spins and random moves), and the best of those in the main cell. HSE06 then relaxed the best few at the charges that might be stable, with further starts where a carrier might settle on one atom. Charged cells have Kumagai and Oba's correction (Phys. Rev. B 89, 195205), by our own code, with the static permittivity. Band edges are the perfect crystal's in the same functional, a hybrid's from a coarse mesh plus r²SCAN's change to a fine one, and they aren't shifted to the measured gap. As a check of the size, r²SCAN's lowest structures were relaxed again in the large cell. There is no spin–orbit coupling, dispersion term or vibrational energy. Each run's spin is collinear and fixed. Open shells with no net spin were tried only on dangling bonds in a covalent crystal, or where some moments had turned over by themselves. Holes on separate anions were mostly tried only with parallel spins, so their net spin is undecided.", "known_error": "Against 60 measured levels of pairs, most of them in Si and none a deep one in an oxide, this method's HSE06 missed by 0.09 eV on average and by at most 0.42, so close levels or spins may be in the wrong order, and 14 of the 60 came out metastable or at or beyond a band's edge. Against 18 measured binding energies HSE06 missed by 0.21 eV on average and by at most 0.74, nearly always binding too strongly. Other functionals' values weren't checked against measurements. Levels in wide-gap oxides and nitrides are probably less sure, since they move with the share of exact exchange. The large cell moved about 95% of r²SCAN's levels and bindings by 0.09 eV or less, though it tends to move a layered host's further. Searching 61 defects again, with three times the random moves, found a lower state in HSE06 for 5 of them, by 0.2 to 0.5 eV, and at 7 of 183 stable charges.", "definitions": "The two parts are nearest neighbours of their kinds of site, and an interstitial lies beside its partner or on an atom beside it. A binding energy is the separate parts' energy less the pair's, so it's positive where they attract. At a fixed charge the parts share it in the cheapest way that their counted states allow, which may leave a hole (h⁺) or an electron (e⁻) to the crystal. At a given Fermi level each has its own stable charge, and electrons come and go at that level. A neutral defect is the lowest of its neutral state and its charged ones with their carriers given to the crystal, at the band's edge or self-trapped. Each charge has the lowest sites, shape and spin that were found for it, so a level may join states on unlike sites. Levels are thermodynamic. Stable charges, structures and unlabelled values are HSE06's. A level at or just beyond an edge is of a localised state, and may lie inside the real gap, above all where HSE06's is too narrow. Another functional's values are for the same charges, from its own valence band, and may lie outside its own gap. They're left out where no such state was obtained in it, or its lowest isn't counted. A state isn't counted if a carrier has over 30% of its weight spread on the far half of the atoms, so shallow, hydrogen-like levels are missing, and such a donor or acceptor shows as charged across the gap. Nor is one in which the host breaks down at an extreme charge, by joining its anions with more holes than the parts bring or by further atoms leaving their sites, though most that have a milder charge's shape do count, as do most pairs with v_O at +2. Such states weren't searched in full. A state's energy is its cell's less the perfect cell's, with its electrons exchanged at the valence band's top and no reservoir for its atoms. Its nearest atoms are in Å from its middle. An atom's moment is the spin in its share of the cell, which can be a neighbour's dangling bond's. A small v is a vacancy.", "notes_with_values_in_HSE06_unless_they_name_another_method": ["Some of these results are doubtful; see the notes after them."], "band_gap_eV": {"HSE06": 1.51, "r2SCAN": 1.09}, "binding_energies": {"at_fixed_charge": [{"reaction": "C_S(-1) + Re_W(+1) → C_S–Re_W(0)", "binding_eV": {"HSE06": 0.73, "r2SCAN": 0.7, "r2SCAN_in_the_large_cell": 0.66}}, {"reaction": "C_S(-1) + Re_W(0) → C_S–Re_W(-1)", "binding_eV": {"HSE06": 0.88, "r2SCAN": 0.92, "r2SCAN_in_the_large_cell": 0.92}}], "by_fermi_level_in_HSE06": [{"fermi_level": "the valence band's top", "reaction": "C_S(0) + Re_W(+1) + e⁻ → C_S–Re_W(0)", "binding_eV": {"HSE06": 0.2}}, {"fermi_level": "mid-gap", "reaction": "C_S(-1) + Re_W(+1) → C_S–Re_W(0)", "binding_eV": {"HSE06": 0.73}}, {"fermi_level": "the conduction band's bottom", "reaction": "C_S(-2) + Re_W(-1) → C_S–Re_W(-1) + 2 e⁻", "binding_eV": {"HSE06": 0.76}}], "between_neutral_defects_in_HSE06": {"binding_eV": {"HSE06": 1.26}, "with_their_carriers_in_the_crystal": []}, "further_apart_in_r2SCAN": {"charge": -1, "about": "Some pairings beyond nearest neighbours, on the nearest pair's kinds of site, each relaxed once at its spin, with no search. A negative energy means that it's bound more strongly.", "pairings": [{"sites_apart_Å": 3.96, "energy_above_the_nearest_pair_eV": {"r2SCAN": 0.32}}, {"sites_apart_Å": 4.6, "energy_above_the_nearest_pair_eV": {"r2SCAN": 0.78}}, {"sites_apart_Å": 5.06, "energy_above_the_nearest_pair_eV": {"r2SCAN": 0.27}}, {"sites_apart_Å": 5.06, "energy_above_the_nearest_pair_eV": {"r2SCAN": 0.31}}, {"sites_apart_Å": 5.06, "energy_above_the_nearest_pair_eV": {"r2SCAN": 0.32}}]}}, "stable_charges_in_HSE06": [0, -1], "charge_transition_levels": [{"transition": "(0/-1)", "above_valence_band_eV": {"HSE06": 0.92, "r2SCAN": 0.64, "r2SCAN_in_the_large_cell": 0.63}, "below_conduction_band_in_HSE06_eV": 0.59}], "levels_at_or_just_beyond_an_edge_in_HSE06": [{"transition": "(+1/0)", "above_valence_band_eV": {"HSE06": 0.01, "r2SCAN": -0.13, "r2SCAN_in_the_large_cell": -0.1}, "below_conduction_band_in_HSE06_eV": 1.5}], "parts_alone": {"C_S": {"stable_charges_in_HSE06": [0, -1, -2], "charge_transition_levels": [{"transition": "(0/-1)", "above_valence_band_eV": {"HSE06": 0.53, "r2SCAN": 0.34, "r2SCAN_in_the_large_cell": 0.33}, "below_conduction_band_in_HSE06_eV": 0.98}, {"transition": "(-1/-2)", "above_valence_band_eV": {"HSE06": 1.42, "r2SCAN": 1.13, "r2SCAN_in_the_large_cell": 1.1}, "below_conduction_band_in_HSE06_eV": 0.08}]}, "Re_W": {"stable_charges_in_HSE06": [1, 0, -1], "charge_transition_levels": [{"transition": "(+1/0)", "above_valence_band_eV": {"HSE06": 1.06, "r2SCAN": 0.87, "r2SCAN_in_the_large_cell": 0.89}, "below_conduction_band_in_HSE06_eV": 0.44}, {"transition": "(0/-1)", "above_valence_band_eV": {"HSE06": 1.47, "r2SCAN": 1.18, "r2SCAN_in_the_large_cell": 1.19}, "below_conduction_band_in_HSE06_eV": 0.03}]}}, "states": [{"method": "HSE06", "charge": 1, "stable_for_fermi_levels_eV": null, "net_spin_μB": 0, "structure": "One C lies 0.66 Å from a 3-fold site of S, with 1 Re at 2.01 Å, 2 W at 2.01 Å and 1 S at 2.57 Å. One Re lies on a 6-fold site of W, with 1 C at 2.01 Å, 5 S at 2.38 to 2.39 Å and 2 W at 3.07 Å. Those two atoms are 2.01 Å apart.", "energy_eV": {"HSE06": 172.651}, "of_which_Kumagai_Oba_correction_eV": 0.083}, {"method": "HSE06", "charge": 0, "stable_for_fermi_levels_eV": [0.01, 0.92], "net_spin_μB": 1, "structure": "One C lies 0.56 Å from a 3-fold site of S, with 1 Re at 2.04 Å and 2 W at 2.05 Å. One Re lies on a 6-fold site of W, with 1 C at 2.04 Å, 5 S at 2.38 Å and 2 W at 3.04 Å. Those two atoms are 2.04 Å apart. Its largest moments, in μB, are 0.57 on C.", "energy_eV": {"HSE06": 172.657}, "of_which_Kumagai_Oba_correction_eV": 0, "nearest_atoms": ["C 0.00 -0.87 0.52", "Re 0.00 0.87 -0.52", "W 1.53 -1.75 -0.51", "W -1.53 -1.75 -0.51", "S 0.00 -0.86 -2.15", "S 1.57 1.84 -2.03", "S -1.57 1.84 -2.03", "S 1.54 1.79 1.05", "S -1.54 1.79 1.05", "W 3.15 0.93 -0.48", "W -3.16 0.94 -0.48", "S -1.56 -3.57 1.06", "S 3.11 -0.88 1.07", "S 1.56 -3.57 1.06", "S -3.12 -0.88 1.07", "W 1.57 3.65 -0.48", "W -1.58 3.65 -0.48"]}, {"method": "HSE06", "charge": -1, "stable_for_fermi_levels_eV": [0.92, 1.51], "net_spin_μB": 0, "structure": "One C lies 0.50 Å from a 3-fold site of S, with 1 Re at 1.98 Å and 2 W at 2.04 Å. One Re lies on a 6-fold site of W, with 1 C at 1.98 Å, 5 S at 2.39 to 2.40 Å and 2 W at 2.95 Å. Those two atoms are 1.98 Å apart.", "energy_eV": {"HSE06": 173.573}, "of_which_Kumagai_Oba_correction_eV": 0.211, "nearest_atoms": ["C -0.72 0.42 0.53", "Re 0.72 -0.42 -0.53", "W -0.72 2.15 -0.55", "W -2.22 -0.45 -0.56", "S -0.73 0.42 -2.23", "S 2.36 0.40 1.01", "S 0.84 -2.24 1.01", "S 2.38 0.40 -2.05", "S 0.85 -2.27 -2.05", "S -3.83 0.41 1.02", "W -0.73 -3.21 -0.52", "W 2.41 2.24 -0.52", "S 0.82 3.12 1.02", "S -2.27 3.12 1.02", "S -2.29 -2.27 1.02", "W 4.00 -0.50 -0.52", "W 2.44 -3.22 -0.52"]}], "search": {"charges_tried": [-3, -2, -1, 0, 1, 2, 3], "r2SCAN_relaxations_in_the_small_cell": 282, "r2SCAN_relaxations_in_the_main_cell": 9, "HSE06_relaxations": 5}, "host_crystal": {"lattice": "measured (Schutte et al., Journal of Solid State Chemistry, 1987, doi:10.1016/0022-4596(87)90057-0), with the atoms relaxed in r²SCAN", "primitive_cell_Å": ["3.1530 0.0000 0.0000", "-1.5765 2.7306 0.0000", "0.0000 0.0000 12.3230"], "atoms_Å": ["W 0.0000 1.8204 3.0808", "W 1.5765 0.9102 9.2423", "S 0.0000 1.8204 7.6779", "S 1.5765 0.9102 4.6451", "S 1.5765 0.9102 1.5164", "S 0.0000 1.8204 10.8066"], "static_permittivity_in_r2SCAN_xx_yy_zz": [13.4, 13.4, 5.8], "supercells": {"small": {"atoms": 72, "nearest_image_Å": 10.9}, "main": {"atoms": 120, "nearest_image_Å": 12.6, "matrix": [[0, -4, 0], [1, 0, 1], [-5, -3, 0]], "k_point": [0.23, 0.27, 0.25]}, "large": {"atoms": 240, "nearest_image_Å": 17.6}}}, "notes_on_the_results": {"notes_with_values_in_HSE06_unless_they_name_another_method": ["HSE06's donor level of Re_W is probably too deep, since a review's effective-mass estimate (Krasheninnikov and others, Beilstein J. Nanotechnol. 17, 454) is 0.1 to 0.2 eV for the ionisation of such dopants in bulk crystals like MoS₂."]}, "run_times": ["search of many r²SCAN relaxations, four at a time, in the small cell, 11 runs (72 atoms): 532 to 1,758 s each on 16 vCPUs (AMD EPYC).", "r²SCAN relaxation, in the main cell, 16 runs: 47 to 149 s each on 8 vCPUs (AMD EPYC, Intel Xeon).", "HSE06 band edges, in the primitive cell (6 atoms): 13 s on 32 vCPUs (AMD EPYC).", "r²SCAN band edges, in the primitive cell, 2 runs (6 atoms): 6 to 11 s each on 32 vCPUs (AMD EPYC).", "HSE06 relaxation, in the main cell, 6 runs: 6 to 13 s each on one H100.", "r²SCAN relaxation, in the large cell, 4 runs: 4 to 8 s each on one H100."]}